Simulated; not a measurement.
{"material": "AlN with In on 12.5% of the cation sites and Y on 12.5% of the cation sites, stress-free", "wanted": "its permittivity, stiffness and piezoelectric constants", "series": ["AlN with 6 X on cation sites and 6 Y on cation sites, in a cell of 48 formula units, stress-free: the element X changes", "AlN with n In on cation sites and n Y on cation sites, in a cell of 48 formula units, stress-free: the number n changes", "AlN with 6 In on cation sites and 6 X on cation sites, in a cell of 48 formula units, stress-free: the element X changes"], "method": "Plane-wave PAW DFT in our DFT code, at 0 K, in a neutral periodic cell of 48 formula units, Al36In6Y6N48, with a smooth cutoff centred at 570 eV (510 in HSE06). Structures were searched with the learned potential PET-MAD, and relaxed on the forces of r²SCAN+rVV10. The cations are in one fixed quasi-random arrangement. The cell's a and c are relaxed, and it keeps its hexagonal shape. Values in r²SCAN, PBEsol, LDA and HSE06 are each relaxed again in that functional, on its own lattice. Gaps are between the last filled and the first empty level on four k-points that include Γ, after a search for lower electronic states. Optical permittivities and Born charges are by perturbation theory, on k-points that our DFT code refines. The ions' harmonic response, the stiffness and the Berry phases are by finite differences on the k-point (¼, ¼, ¼), and in HSE06 on those four points.", "definitions": "Permittivities are relative and at fixed strain, stiffnesses are at fixed field, and piezoelectric constants are the proper ones. All are those of one domain, with no part from moving walls, hopping defects or a change of phase. Axis 3 is c, from a cation to the anion that it bonds along c, and the tensors are averaged about it. d33f = e33/C33 and e31f = e31 − e33·C13/C33 are a clamped film's, kt² = e33²/(e33² + ε₀·ε33·C33), and the sound speed is the longitudinal one at open circuit. The effective polar frequency is that at which one vibration with all the Born charges' strength would give the ions' part of the permittivity. The shifts are means along axis 3, for a field or a strain along it, and linearity is tested only there. Coordinations are Hoppe's effective ones.", "known_errors": ["Mean errors of r²SCAN+rVV10 against measurements at room temperature, with marks that were set beforehand: undoped wurtzites' stiffness, 5% on 15 values (mark 10%); undoped wurtzites' piezoelectric constants, 17% on 6 values (mark 20%); undoped wurtzites' static permittivity, 8% on 5 values (mark 15%); AlScN's stiffness, 5% on 14 values (mark 10%) and 8% on 6 changes with doping (mark 50%); AlScN's piezoelectric constants e, 10% on 11 values (mark 20%) and 22% on 2 changes with doping (mark 50%); AlScN's piezoelectric constants d, 13% on 7 values (mark 30%); d33 in wurtzite alloys other than AlScN, 57% on 4 values (mark 30%), which misses; their gain in d33, 37% on 6 changes with doping (mark 50%); AlN alloys' coupling, 36% on 7 values (mark 30%) and 65% on 2 changes with doping (mark 50%), which misses; AlN alloys' sound speed, 6% on 5 values (mark 7%) and 20% on 3 changes with doping (mark 50%); AlN alloys' static permittivity, 19% on 8 values (mark 20%); wurtzites' optical permittivity, 12% on 11 values (mark 10%) and 37% on 5 changes with doping (mark 50%), which misses.", "For AlN and its alloys alone, the sizes were off by these amounts: static permittivity −35 to +15% (9 values); constants e −13 to +24% (14 values); constants d −22 to +28% (9 values); coupling −4 to +94% (7 values); stiffness −16 to +14% (19 values); optical permittivity −6 to −3% (3 values).", "Most alloys' measured values are films' or resonators', and laboratories differ by up to about half, so that error may not all be the method's. Strained films, GaN's piezoelectric constants and hosts other than AlN, GaN and ZnO weren't checked against measurements.", "Against denser k-meshes, in three alloys, the semilocal permittivities, stiffnesses and e33 moved by 0.2% at most, and the shears' e by under 2%.", "In 8 polar cells VASP, along our DFT code's patterns of shifts, differed on average by 12.6% in the ions' part of ε33, 1.2% in e33 and 0.3% in C33.", "In 12 nitride alloys, the standard deviation between two or three quasi-random arrangements was 0 to 8% in e33, 1 to 12% in d33f and 0 to 5% in ε33."], "phases": {"wurtzite": {"static_permittivity_33": {"r²SCAN+rVV10": 11.4, "r²SCAN": 11.44, "PBEsol": 12.1, "LDA": 11.78, "HSE06": 11.26}, "static_permittivity_11": {"r²SCAN+rVV10": 9.28, "r²SCAN": 9.31, "PBEsol": 9.84, "LDA": 9.62, "HSE06": 9.12}, "optical_permittivity_33": {"r²SCAN+rVV10": 5.07, "r²SCAN": 5.05, "PBEsol": 5.55, "LDA": 5.44, "HSE06": 4.87}, "optical_permittivity_11": {"r²SCAN+rVV10": 4.89, "r²SCAN": 4.87, "PBEsol": 5.33, "LDA": 5.24, "HSE06": 4.7}, "e33_C_per_m2": {"r²SCAN+rVV10": 1.7, "r²SCAN": 1.65, "PBEsol": 1.74, "LDA": 1.81, "HSE06": 1.7}, "e31_C_per_m2": {"r²SCAN+rVV10": -0.7, "r²SCAN": -0.67, "PBEsol": -0.71, "LDA": -0.75, "HSE06": -0.69}, "e15_C_per_m2": {"r²SCAN+rVV10": -0.4, "r²SCAN": -0.38, "PBEsol": -0.41, "LDA": -0.44, "HSE06": -0.39}, "d33_pm_per_V": {"r²SCAN+rVV10": 8.9, "r²SCAN": 8.5, "PBEsol": 10.1, "LDA": 10.1, "HSE06": 8.9}, "d31_pm_per_V": {"r²SCAN+rVV10": -3.9, "r²SCAN": -3.7, "PBEsol": -4.4, "LDA": -4.4, "HSE06": -3.8}, "d15_pm_per_V": {"r²SCAN+rVV10": -4.5, "r²SCAN": -4.2, "PBEsol": -5.0, "LDA": -5.1, "HSE06": -4.2}, "d33f_pm_per_V": {"r²SCAN+rVV10": 5.84, "r²SCAN": 5.66, "PBEsol": 6.42, "LDA": 6.36, "HSE06": 5.85}, "e31f_C_per_m2": {"r²SCAN+rVV10": -1.38, "r²SCAN": -1.31, "PBEsol": -1.44, "LDA": -1.51, "HSE06": -1.37}, "thickness_coupling_kt2_percent": {"r²SCAN+rVV10": 9.0, "r²SCAN": 8.4, "PBEsol": 9.5, "LDA": 9.9, "HSE06": 9.1}, "C33_GPa": {"r²SCAN+rVV10": 292, "r²SCAN": 291, "PBEsol": 271, "LDA": 284, "HSE06": 291}, "C11_GPa": {"r²SCAN+rVV10": 312, "r²SCAN": 311, "PBEsol": 293, "LDA": 307, "HSE06": 314}, "C12_GPa": {"r²SCAN+rVV10": 134, "r²SCAN": 131, "PBEsol": 129, "LDA": 137, "HSE06": 133}, "C13_GPa": {"r²SCAN+rVV10": 116, "r²SCAN": 113, "PBEsol": 113, "LDA": 120, "HSE06": 116}, "C44_GPa": {"r²SCAN+rVV10": 90, "r²SCAN": 91, "PBEsol": 83, "LDA": 86, "HSE06": 92}, "sound_speed_along_c_km_per_s": {"r²SCAN+rVV10": 8.7, "r²SCAN": 8.69, "PBEsol": 8.43, "LDA": 8.55, "HSE06": 8.69}, "gap_eV": {"r²SCAN+rVV10": 3.1, "r²SCAN": 3.11, "PBEsol": 2.58, "LDA": 2.75, "HSE06": 3.92}, "lattice_constants_A": {"r²SCAN+rVV10": [3.243, 5.146], "r²SCAN": [3.248, 5.155], "PBEsol": [3.248, 5.151], "LDA": [3.222, 5.109], "HSE06": [3.244, 5.141]}, "what_explains_them_in_r²SCAN+rVV10": {"c_over_a": 1.587, "mean_u": 0.3846, "least_and_most_buckling_of_a_column_A": [0.3, 0.71], "volume_per_cation_site_A3": 23.44, "density_g_per_cm3": 4.23, "by_element": {"Al": {"coordination": 4.0, "bond_A": 1.909, "bader_charge_e": 2.49, "born_charge_11_33_e": [2.59, 2.7], "shift_against_N_pm_per_MV_per_cm": 0.24, "shift_against_N_pm_per_percent_of_strain": 0.79}, "Y": {"coordination": 4.0, "bond_A": 2.204, "bader_charge_e": 1.97, "born_charge_11_33_e": [3.19, 3.33], "shift_against_N_pm_per_MV_per_cm": 0.44, "shift_against_N_pm_per_percent_of_strain": 2.57}, "In": {"coordination": 4.0, "bond_A": 2.139, "bader_charge_e": 1.54, "born_charge_11_33_e": [2.68, 3.02], "shift_against_N_pm_per_MV_per_cm": 0.39, "shift_against_N_pm_per_percent_of_strain": 1.66}, "N": {"coordination": 3.6, "bond_A": 1.938, "bader_charge_e": -2.31, "born_charge_11_33_e": [-2.67, -2.82]}}, "largest_shear_stress_that_the_held_shape_leaves_GPa": 0.8, "effective_polar_frequency_11_33_per_cm": [587, 515], "ions'_part_of_the_permittivity_33": {"linear": 6.33, "between fields of ±1 MV/cm": 6.32}, "with_the_ions_clamped": {"e33_C_per_m2": -0.54, "C33_GPa": 401}, "ions'_part_of_e33_C_per_m2": {"linear": 2.24, "between strains of ±0.5%": 2.24}}}}, "changes": {"from": "AlN, stress-free", "the wurtzite phase's static permittivity along c": {"r²SCAN+rVV10": 2.25, "r²SCAN": 2.27, "PBEsol": 2.31, "LDA": 2.25, "HSE06": 2.11, "methods_agree_on_the_sign": "yes"}, "the wurtzite phase's e33, in C/m²": {"r²SCAN+rVV10": 0.19, "r²SCAN": 0.19, "PBEsol": 0.15, "LDA": 0.17, "HSE06": 0.17, "methods_agree_on_the_sign": "yes"}, "the wurtzite phase's d33 with its plane clamped, in pm/V": {"r²SCAN+rVV10": 1.92, "r²SCAN": 1.85, "PBEsol": 1.94, "LDA": 1.93, "HSE06": 1.83, "methods_agree_on_the_sign": "yes"}, "the wurtzite phase's thickness coupling kt², in %": {"r²SCAN+rVV10": 2.2, "r²SCAN": 2.0, "PBEsol": 1.9, "LDA": 2.0, "HSE06": 2.0, "methods_agree_on_the_sign": "yes"}, "the wurtzite phase's C33, in GPa": {"r²SCAN+rVV10": -92, "r²SCAN": -93, "PBEsol": -83, "LDA": -87, "HSE06": -90, "methods_agree_on_the_sign": "yes"}}, "r²SCAN+rVV10_structure_of_the_wurtzite_phase": {"cell_A": [[9.73, 0.0, 0.0], [0.0, 11.235, 0.0], [0.0, 0.0, 10.291]], "fractional_positions": {"Al": "0.9985 0.0082 0.9972; 0.1562 0.2526 0.0035; 0.9967 0.1606 0.2486; 0.1618 0.4106 0.2437; 0.9914 0.0025 0.5011; 0.1488 0.2525 0.4963; 0.9941 0.1682 0.7495; 0.1535 0.4140 0.7557; 0.9979 0.4993 0.9939; 0.0051 0.6748 0.2551; 0.1578 0.9251 0.2605; 0.9920 0.4979 0.5051; 0.1571 0.7565 0.5044; 0.9873 0.6627 0.7435; 0.1563 0.9227 0.7451; 0.3273 0.1742 0.2616; 0.5062 0.4043 0.2577; 0.5119 0.2470 0.4912; 0.3318 0.4917 0.0066; 0.5041 0.7511 0.9964; 0.5050 0.9254 0.2590; 0.5074 0.7535 0.5100; 0.5065 0.9150 0.7456; 0.8384 0.2444 0.9935; 0.6737 0.1571 0.2628; 0.6767 0.9957 0.5010; 0.8343 0.2496 0.5062; 0.6784 0.1598 0.7396; 0.8374 0.4154 0.7518; 0.6655 0.5044 0.9947; 0.8351 0.7478 0.9925; 0.8439 0.9187 0.2517; 0.6767 0.5011 0.5105; 0.8338 0.7505 0.5058; 0.6758 0.6712 0.7522; 0.8392 0.9158 0.7461", "Y": "0.1445 0.7543 0.9930; 0.5127 0.2519 0.0088; 0.3341 0.6695 0.2387; 0.3267 0.4934 0.4892; 0.8421 0.4111 0.2435; 0.6721 0.6740 0.2447", "In": "0.3316 0.0007 0.0088; 0.3334 0.0000 0.4925; 0.3262 0.1667 0.7430; 0.5053 0.4143 0.7443; 0.3310 0.6701 0.7531; 0.6767 0.9923 0.0009", "N": "0.0015 0.0034 0.1873; 0.1568 0.2468 0.1912; 0.9924 0.1636 0.4371; 0.1319 0.4076 0.4257; 0.9951 0.0067 0.6862; 0.1432 0.2579 0.6824; 0.9999 0.1699 0.9371; 0.1614 0.4155 0.9432; 0.0254 0.5197 0.1770; 0.1518 0.7696 0.2072; 0.9958 0.6638 0.4445; 0.1434 0.9159 0.4433; 0.9981 0.4993 0.6913; 0.1425 0.7585 0.6952; 0.9706 0.6489 0.9229; 0.1509 0.9367 0.9256; 0.3310 0.0063 0.2235; 0.5054 0.2377 0.2249; 0.3263 0.1909 0.4463; 0.5289 0.4100 0.4419; 0.3329 0.9801 0.6988; 0.5188 0.2356 0.6765; 0.3164 0.1807 0.9495; 0.4999 0.4355 0.9462; 0.3364 0.4680 0.1982; 0.5030 0.7810 0.1748; 0.3327 0.6912 0.4607; 0.5215 0.9107 0.4414; 0.3115 0.4891 0.6990; 0.5180 0.7539 0.6934; 0.3436 0.6578 0.9718; 0.4999 0.9049 0.9267; 0.6732 0.9973 0.2097; 0.8306 0.2248 0.1799; 0.6770 0.1601 0.4472; 0.8320 0.4146 0.4601; 0.6734 0.9952 0.6884; 0.8353 0.2516 0.6908; 0.6908 0.1645 0.9199; 0.8320 0.4119 0.9470; 0.6484 0.4892 0.1767; 0.8592 0.7626 0.1776; 0.6689 0.6653 0.4608; 0.8366 0.9123 0.4403; 0.6869 0.5103 0.6956; 0.8338 0.7538 0.6895; 0.6686 0.6702 0.9447; 0.8565 0.9063 0.9310"}}, "run_times": ["one phase's search with PET-MAD, and its r²SCAN+rVV10 relaxations in our DFT code, 2 runs (96 atoms): 131 to 275 s each on 8 vCPUs (AMD EPYC, Intel Xeon).", "r²SCAN+rVV10 relaxations and responses to fields and strains, for 1 phase, in our DFT code (96 atoms): 2,808 s on 16 vCPUs (Intel Xeon).", "the phases relaxed again in r²SCAN, in our DFT code, with steps from PET-MAD (96 atoms): 36 s on 8 vCPUs (AMD EPYC).", "r²SCAN relaxations and responses to fields and strains, for 1 phase, in our DFT code (96 atoms): 1,783 s on 16 vCPUs (Intel Xeon).", "the phases relaxed again in PBEsol, in our DFT code, with steps from PET-MAD (96 atoms): 49 s on 8 vCPUs (AMD EPYC).", "PBEsol relaxations and responses to fields and strains, for 1 phase, in our DFT code (96 atoms): 674 s on 16 vCPUs (Intel Xeon).", "the phases relaxed again in LDA, in our DFT code, with steps from PET-MAD (96 atoms): 46 s on 8 vCPUs (Intel Xeon).", "LDA relaxations and responses to fields and strains, for 1 phase, in our DFT code (96 atoms): 835 s on 16 vCPUs (Intel Xeon).", "HSE06 relaxations and responses to fields and strains, for 1 phase, in our DFT code (96 atoms): 11,263 s on 16 vCPUs (Intel Xeon)."]}